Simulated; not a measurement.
{"formula": "HgZnSe2", "space_group": "I-42d", "property": "point defect", "of": {"defect": "Hg vacancy"}, "method": {"name": "r²SCAN+rVV10 supercell at one k-point, searched from several starting structures in PBEsol, corrected for its size, and set against HSE06's band edges", "program": "VASP 6.6.1, with our DFT code for the band edges and the permittivity, and pydefect 0.10.1 for the correction", "known_error": "This sort of defect wasn't checked systematically, but donors' levels deeper than 0.1 eV were 0.4 eV from measured ones on average, and anion vacancies' 0.6 eV, and localised holes were up to 0.8 eV too deep; formation energies were 0.5 eV off for Schottky and Frenkel pairs, nearly all in halides, and a like calculation of neutral oxygen vacancies was 0.8 eV off."}, "caution": "Some of these results are doubtful; see the notes after them.", "structure": {"cell": {"a": 5.914, "c": 11.631}, "sites": [["Hg", "4a", 0, 0, 0], ["Zn", "4b", 0, 0, 0.5], ["Se", "8d", 0.2815, 0.25, 0.125]], "relaxed_in": "r²SCAN+rVV10", "starting_structure": "a calculated one from the Alexandria database"}, "values": {"host_band_gap_eV": 1.0, "stable_charges": [2, 0, -1, -2], "transition_levels": [{"charges": "+2/0", "above_valence_band_eV": 0.12, "below_conduction_band_eV": 0.88}, {"charges": "0/-1", "above_valence_band_eV": 0.28, "below_conduction_band_eV": 0.73}, {"charges": "-1/-2", "above_valence_band_eV": 0.33, "below_conduction_band_eV": 0.67}], "formation_energy_with_fermi_level_at_valence_band_top_eV": {"+2": 1.53, "+1": 2.46, "0": 1.77, "-1": 2.04, "-2": 2.38}, "formation_energy_with_fermi_level_in_mid_gap_eV": 1.38, "growth_for_these_energies": {"favours_the_defect": "most", "chemical_potentials_from_elements_at_0_K_eV": {"Hg": -0.51}, "in_equilibrium_with": ["the phases into which the crystal would decompose, in its place", "elemental Se", "solid HgSe from the Materials Project"]}, "opposite_growth": {"chemical_potentials_from_elements_at_0_K_eV": {"Hg": 0.0}, "in_equilibrium_with": ["the phases into which the crystal would decompose, in its place", "elemental Hg"], "adds_to_formation_energy_eV": 0.51}, "unpaired_electrons": {"+2": 0, "0": 0, "-1": 1, "-2": 0}}, "ground_state": {"method": "r²SCAN+rVV10", "program": "our DFT code", "energy_above_hull_meV_per_atom": 17, "magnetic_order": "none"}, "notes_on_the_results": {"notes": ["Charges from +2 to −2 were calculated, in a supercell of 48 atoms whose images lie 11.0 Å apart. There, at one mean-value k-point, away from Γ, VASP relaxed 22 defect structures with PBEsol, and then, with r²SCAN+rVV10, the best at each charge that the defect held. A relaxation stops, often at its first step in the second functional, once it is predicted to gain under 4 meV more in the first or 8 meV in the second, and that gain is counted. One that runs out of steps may have up to 50 meV left. The size correction (after Kumagai and Oba) uses a static permittivity of 14.5 to 17.3 by axis, from our DFT code's perturbation theory with r²SCAN. That functional gives this crystal a direct gap of only 0.48 eV, so the permittivity is a rough one, from a coarse k-mesh that avoids the points of high symmetry.", "Aligned by the mean electrostatic potential, HSE06's valence-band top lies 0.28 eV below r²SCAN+rVV10's, and its conduction-band bottom 0.29 eV above r²SCAN+rVV10's, whose gap is 0.44 eV with the supercell's settings. These values leave out spin–orbit coupling, which narrows the ground state's gap by 0.08 eV. Unless it is said below, a deep level stays put while those edges move, so its depth changes by that edge's shift.", "The level (+2/0) takes more than one electron at once (negative U), and there the charge +1 lies 0.81 eV higher. At the level (−1/−2) the hole is localised on a single Se (one with 1 Hg and 2 Zn neighbours), though it is at the point of spreading. Its energy is taken from the orbital that it empties, in the distorted cell with that orbital filled, since r²SCAN would spread it out, and moves with the valence-band top from r²SCAN to HSE06. In our tests holes that spread this far over their neighbours came out 0.2 to 0.3 eV too deep in a cell of the usual size. So this acceptor may really be shallow.", "At a charge of −2, its 4 nearest Se (at first 2.66 Å away) move about 0.3 Å inwards. At a charge of 0, one Se atom nearby moves 1.2 Å towards the site, and then has 1 Se at 2.41 Å, 1 Zn at 2.51 Å and 1 Hg at 2.67 Å, while one other Se atom moves 0.7 Å towards the site. At a charge of +2, one Se atom nearby moves 3.3 Å, into the empty site, and then has 3 Se at 2.48 to 2.66 Å. At a charge of −1 the defect has the localised hole. 44% of its orbital is on one Se, with 6% on another Se nearby. The first Se's 2 bonds to Zn, of 2.40 Å, lengthen by 0.04 Å, and its bond to Hg, of 2.59 Å, lengthens by 0.08 Å. The Se moves 0.31 Å relative to those neighbours.", "These energies put the crystal 17 meV per atom above its competing phases of other formulas, which is within the functional's error, so it is taken as level with them, which narrows the chemical potentials' range or fixes them.", "The following capture's numbers are only for information, and aren't settled, since the carrier is loosely trapped, and in GaN such a one's emission came out 0.8 eV too low. At a charge of −1 the defect can capture an electron from the conduction-band bottom, which frees 0.67 eV. The atoms then move, by 5.3 amu^½ Å in mass-weighted distance, and give 0.31 eV to phonons, so the emission peaks at 0.36 eV. Of that relaxation, 0.09 eV is the correction for the cell's size, mostly for the ions' polarisation beyond it. The motion and its forces are only those within the cell. By the forces that set off that motion, the phonons' mean energy is 14 meV, and so the Huang–Rhys factor is 23. That makes the band 0.15 eV wide at half its height in the cold, and 0.30 eV at 300 K. The two states' parabolas cross 0.11 eV up, which is the classical barrier to capture without light. Any error in HSE06's gap passes into these energies.", "At a charge of 0 or above, the vacancy's holes can bond the anions around it in many ways. So further starting structures brought those anions together, or moved one towards the empty site. The most promising new structures, if any, were also relaxed in r²SCAN+rVV10, and count where it finds them clearly lower. A still lower one isn't ruled out. That near the valence-band top, and at so high a charge, (+2/0) may not lie in the gap at all, given the error of the correction for the cell's size.", "The level (+2/0) lies inside r²SCAN's own valence band, and would leave the gap if it moved with that edge to HSE06's. The charge −1 is stable by only 0.03 eV, which is within this method's error, so it may not be stable at all. At a charge of +2 it has in effect become Se on Hg's site beside a vacancy of Se. No barrier to that change was calculated, so a plain vacancy may persist, with other levels. Only the nearest neighbours are listed, so longer bonds may be left out.", "The remaining notes are on the crystal's structure and ground state.", "Only estimates put some other structures of this formula higher, so one may still be lower. They rest partly on a stored DFT result in our DFT code's r²SCAN, shifted by a fit to the scale of our DFT code's r²SCAN+rVV10, and partly on a structure that a learned potential relaxed, and DFT didn't.", "In r²SCAN+rVV10, a gap as narrow as this crystal's is often half the real one, or less."]}, "run_times": {"this_property": ["Our DFT code, r²SCAN single point, 2 runs (8 atoms): 8 s (75 k-points) and 15 s (200 k-points) on 4 vCPUs (AMD EPYC).", "Our DFT code, r²SCAN single point with band energies, 2 runs (8 atoms, 147 k-points): 8 s (bands at 3 k-points) and 23 s (bands at 70 k-points) on 4 vCPUs (AMD EPYC).", "Our DFT code, HSE06 single point (8 atoms, 75 k-points): 44 s on 16 vCPUs (Intel Xeon).", "Our DFT code, r²SCAN single point with band energies (8 atoms, 5×5×5 k-mesh, bands at 4 k-points): 14 s on 4 vCPUs (Intel Xeon).", "Our DFT code, r²SCAN DFPT permittivity and Born charges with their ground state (8 atoms, 75 k-points): 23 min on 4 vCPUs (Intel Xeon).", "Our DFT code, r²SCAN DFPT Γ-point phonons with their ground state (8 atoms, 75 k-points): 12 min on 16 vCPUs (Intel Xeon).", "pydefect, finite-size charge corrections, 22 runs: 2 to 4 s each on 4 vCPUs, summing to 58 s.", "Its runs, timed or not, include those on the perfect crystal, and any on an element, but not those behind its hull of competing phases."]}}